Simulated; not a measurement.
{"formula": "PbUBr6", "space_group": "C2/c", "property": "effective masses", "method": {"name": "r²SCAN+rVV10 without spin–orbit coupling or phonons, as the bare bands' conductivity masses, averaged over each edge's carriers at 300 K", "program": "The DFT code and BoltzTraP2 26.3.1"}, "notes": ["The layers lie in the ab plane.", "A carrier's mass is the harmonic mean over directions.", "The distance to the next band is the least at one k-point, among the states within 0.1 eV of the edge.", "A density-of-states mass is that of one band with both spins which would hold as many carriers.", "The moments are held in their order, which a real crystal may have lost at 300 K. Another order, even of nearly the same energy, can halve or double a heavy mass.", "Values are capped at 50 mₑ. A heavier mass is only rough, and the interpolation's noise can make it far too light.", "In reality an actinide's 5f bands are much changed by spin–orbit coupling and by correlation, which are left out, so the figures for any edge that is made of them are only a rough guide.", "Coordinates of k are in the reciprocal axes of the conventional cell.", "The remaining notes are on the crystal's structure and ground state.", "A partly filled 5f shell has several states in r²SCAN, and a calculation can end in one that is up to 0.1 eV per atom above the lowest, with another gap and another ranking of the magnetic orders.", "The ground state's moments on uranium are the spins alone, without the orbital moments that spin–orbit coupling brings. The real moments on uranium, and their order, may be quite different, or they may vanish.", "r²SCAN puts the filled 5f levels of uranium too high and the empty ones too low, so the real gap may be much wider than r²SCAN's, as it was by 1.5 to 2 eV in our tests of three dioxides.", "The ground state's two gaps alone don't show whether spin–orbit coupling has inverted the bands.", "With spin–orbit coupling a gap in r²SCAN+rVV10 is usually too narrow, unless the bands are inverted, so it needn't be nearer the real one than the gap without.", "r²SCAN+rVV10 can choose the wrong magnetic order, or give one to a crystal that really has none."], "caution": "Some of these results are doubtful; see the notes after them.", "values": {"electron_mass_mₑ": 42, "electron_masses_by_direction_mₑ": {"along [10−1]": 16, "along b": "over 50", "at 27° from the normal to the bc plane": "over 50"}, "electron_mass_within_layers_mₑ": "over 50", "electron_density_of_states_mass_mₑ": 15, "effective_density_of_conduction_states_at_300_K_per_cm3": 1.4e+21, "conduction_bottom_at": "zone-boundary point k = (0, 1, 0)", "distance_to_the_next_conduction_band_of_its_spin_eV": 0.0, "distance_to_the_conduction_bottom_of_the_other_spin_eV": 0.86, "hole_mass_mₑ": "over 50", "hole_masses_by_direction_mₑ": {"along b": 37, "at 13° from the normal to the bc plane": "over 50", "at 13° from c": "over 50"}, "hole_mass_within_layers_mₑ": "over 50", "hole_density_of_states_mass_mₑ": 16, "effective_density_of_valence_states_at_300_K_per_cm3": 1.6e+21, "valence_top_at": "near k = (0.26, 0, 0.39)", "distance_to_the_next_valence_band_of_its_spin_eV": 0.0, "distance_to_the_valence_top_of_the_other_spin_eV": 1.1}, "structure": {"cell": {"a": 7.457, "b": 12.655, "c": 12.734, "beta": 101.06}, "sites": [["Pb", "4e", 0, 0.078, 0.25], ["U", "4e", 0, 0.416, 0.25], ["Br", "8f", 0.1116, 0.2622, 0.1216], ["Br", "8f", 0.1127, 0.4257, 0.6264], ["Br", "8f", 0.1473, 0.0853, 0.6208]], "relaxed_in": "r²SCAN+rVV10", "starting_structure": "a guess, made by putting other elements into another crystal's structure, and relaxing or resizing it with learned potentials"}, "ground_state": {"method": "r²SCAN+rVV10", "program": "dft", "energy_above_hull_meV_per_atom": 20, "magnetic_order": "ferromagnetic", "kind_of_order_is_decided_in_this_method": false}, "notes_on_the_results": {"notes": ["The conduction band comes within 0.02 eV of its bottom at Γ too.", "Electrons, whose edge lies at the zone-boundary point k = (0, 1, 0): 16.4 mₑ along [10−1], 140 along b and 330 at 27° from the normal to the bc plane, with a harmonic mean of 42.0. Within the layers the mass runs from 40.4 mₑ along a to 140 along b, with a harmonic mean of 62, or 44.7 with the heavier counted as 50. Their band comes within 0.02 eV of that edge at Γ, where the gap counts as direct. Their density-of-states mass, that of one band with both spins which would hold as many carriers as all their valleys do, is 14.8 mₑ. At the edge's own wavevector, the next band of its spin lies 0.04 eV higher. Among the states within 0.1 eV of the edge, that vertical distance falls to zero. The other spin's edge lies about 0.86 eV higher.", "The valence band comes within 0.02 eV of its top at Γ too.", "Holes, whose edge lies at a point near k = (0.26, 0, 0.39): 36.9 mₑ along b, 73 at 13° from the normal to the bc plane and 130 at 13° from c, with a harmonic mean of 62. Within the layers the mass runs from 36.9 mₑ along b to 78 along a, with a harmonic mean of 50, or 42.5 with the heavier counted as 50. Their band comes within 0.02 eV of that edge at Γ, where the gap counts as direct. Their density-of-states mass, that of one band with both spins which would hold as many carriers as all their valleys do, is 15.7 mₑ. At the edge's own wavevector, the next band of its spin lies 0.01 eV lower. Among the states within 0.1 eV of the edge, that vertical distance falls to zero. The other spin's edge lies about 1.10 eV lower.", "HSE06 puts the conduction bottom at zone-boundary point k = (0.5, 0.5, 0), so the electrons' masses may differ from these.", "The gap of these bands, 1.04 eV, is well under HSE06's, 2.75, so their edges may be other states than the real ones, or have other shapes.", "A check of the slopes at some points suggests that the interpolation makes the electrons about 12% too heavy.", "The remaining notes are on the crystal's structure and ground state.", "The magnetic order is undecided, since the lowest states are too close to rank with confidence.", "The magnetic order is in doubt, since the runs that ranked the orders may have filled the orbitals differently."], "on_the_method": {"known_error": "We have no test on magnets or on bands as narrow as its electrons' and holes', whose masses depend strongly on the functional, and whose real carriers often hop as small polarons."}}, "run_times": {"this_property": ["r²SCAN+rVV10 single point with band energies, 5 runs (16 atoms, 63 k-points, spin-polarised): from 19 s (bands at 32 k-points) to 3.9 min (bands at 320 k-points) on 16 vCPUs, summing to 9.3 min.", "BoltzTraP2, band interpolation and Boltzmann transport (16 atoms, 10 bands, 63 irreducible k-points): 5 s on 4 vCPUs (AMD EPYC).", "Together these used 2.5 vCPU-hours."]}}